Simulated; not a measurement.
{"fragment": "Al(CH3CH(CH2)CH3)2Cp", "formula": "AlC13H23", "abbreviations": {"CH3CH(CH2)CH3": "isobutyl, C4H9", "Cp": "cyclopentadienyl, C5H5"}, "face": "γ-TiAl(110)", "about": "Part of a network of reactions for the thermal atomic layer deposition of TiAl on itself. The slab was cut from the crystal at rev-vdW-DF2's lattice (a = 2.808, c = 4.064 Å), and is 8.4 Å thick, with its lowest 57% of atoms held and Al outermost. Its indices are those of the usual four-atom cell, whose a is √2 times that one. In rev-vdW-DF2 it had the lowest surface energy, by only 1 to 3%, of 8 endings of 5 low-index faces that aren't polar, each in its smallest cell, at chemical potentials midway between those of the film's equilibria with its two neighbouring solids. In rev-vdW-DF2's tests of this slab with Cl, CO and an adatom, a finer k-mesh than the energies' moved an energy of adsorption by up to 0.02 eV (1.3%), a wider cell (where the site was the same) by 0.02 eV (1.4%), and more held layers by 0.09 eV (6.0%), where the percentages are of those energies' mean size. The film is taken to be this form of the crystal, though it may grow in another, or be amorphous. The clean slab has no moment in rev-vdW-DF2, but r²SCAN+rVV10 has a magnetic state that is 5 meV an atom lower, which isn't used.", "method": "Plane-wave PAW DFT. rev-vdW-DF2 made the structures and vibrations, from starts that learned potentials proposed, and r²SCAN+rVV10, optB88-vdW and RPBE are single points on those structures. optB88-vdW is close kin to rev-vdW-DF2, so their agreement shows little, and RPBE has no dispersion, so it binds large fragments too weakly. A star marks what is adsorbed. Each fragment is alone in its cell on a clean face, where a film that grows is crowded and rough. Energies are electronic, with no zero-point energy unless they say so. The slab is Al64Ti48, with its lowest 64 atoms held, in a cell of 1.83 nm² by 30 Å, with a dipole correction. Its k-mesh is 2×2 shifted for structures and 2×2 shifted for energies, which are extrapolated from a Gaussian smearing of 0.2 eV. Each energy had a search for lower electronic states. rev-vdW-DF2's also tested for a magnet, and the other methods have spin only where it found one. Free molecules and solids were relaxed in rev-vdW-DF2 too, in cells and meshes of their own, and each method has one cutoff for them and the slab. Atoms count as bonded within 1.22 times the sum of their covalent radii plus 0.1 Å, and hollows of different stacking aren't told apart. Wavenumbers are with the slab held still, so by the reduced mass the stretch of a bond to one of its atoms is too low, by up to about half where that atom is much the lighter.", "search": "The learned potential PET-MAD relaxed 112 starts, which were made by docking it at random sites. It then tried 96 changes to the lowest. Another learned potential relaxed 144 more starts. DFT relaxed 4 of the proposed structures.", "known_errors": ["Against 9 binding energies of H, O and small molecules on Ru, Rh and Ir, derived from measurements, the mean absolute error was 0.33 eV (29% of the mean size) in rev-vdW-DF2, 0.49 (43%) in r²SCAN+rVV10, 0.33 (29%) in optB88-vdW and 0.29 (25%) in RPBE. In rev-vdW-DF2, all of them were too strong. RPBE's error is mostly that of NH₃ and two alkanes, which it binds too weakly or not at all. In rev-vdW-DF2, 7 differences between them of over 0.2 eV (0.61 on average) were 25% off, and 100% had the right sign. So rev-vdW-DF2 missed our pass mark (0.2 eV and 25%, with differences under 50% off and 85% right in sign). Trends between faces are barely tested. No measured case had a halogen, a precursor or a large ligand, or was on Mo or a compound.", "In all 26 whole reactions that were checked against tabulated enthalpies (of metal halides, carbonyls and RuO₄), all four methods put the way from the gaseous precursor to the film too far uphill, by a mean 1.6 to 1.9 eV a molecule (47% to 57% of the mean size). Their spread doesn't show this error, and how it's shared among the steps is unknown.", "A random 75 early fragments were searched again, about three times as hard and from another seed. In rev-vdW-DF2 that found a state over 0.1 eV lower (3% of a mean formation energy) in 6 of them, by at most 0.8 eV. The larger ones among them had had about 50 to 65 starts on PET-MAD, where later ones have 112."], "first_starts_that_became_something_else_on_PET-MAD": {"Al(CH3CH(CH2)CH3)(Cp)* + CH3CH(CH2)CH3*": 7, "Al(CH3CH(CH2)CH3)* + CH3CH(CH2)CH3* + (Cp)*": 3, "Al(cyclo[CCHCHCHCH])(CH3CH(CH2)CH3)2* + H*": 2}, "adsorption_energy_eV": {"reaction": "Al(CH3CH(CH2)CH3)2Cp(g) → Al(CH3CH(CH2)CH3)2(Cp)*", "rev-vdW-DF2": -0.89, "r²SCAN+rVV10": -0.96, "optB88-vdW": -0.96, "RPBE": 0.84, "range": "1.80 eV, 197% of their mean size (0.07 eV without RPBE)", "signs": "differ, but only by RPBE's"}, "formation_energy_eV": {"reaction": "Al(solid) + 13 CH4(g) → Al(CH3CH(CH2)CH3)2(Cp)* + 14.5 H2(g)", "rev-vdW-DF2": 10.0, "r²SCAN+rVV10": 11.31, "optB88-vdW": 9.7, "RPBE": 13.7, "range": "4.00 eV, 36% of their mean size (1.61 eV without RPBE)", "signs": "agree"}, "desorption": {"about": "Whole, by detailed balance with an ideal gas, assuming that every collision sticks with no barrier, on 15 sites a nm². It may react sooner. The adsorbate's atoms vibrate harmonically on a rigid slab, with imaginary modes and those under 50 cm⁻¹ raised to that, which understates the entropy of what is loosely bound.", "°C": [200, 300, 400], "rev-vdW-DF2_zero_point_change_on_adsorbing_eV": 0.01, "free_energy_of_adsorption_at_10_Pa_eV": {"rev-vdW-DF2": [0.66, 0.98, 1.29], "r²SCAN+rVV10": [0.6, 0.91, 1.23], "optB88-vdW": [0.59, 0.91, 1.22]}, "log10_rate_constant_per_s": {"rev-vdW-DF2": [10.8, 12.3, 13.3], "r²SCAN+rVV10": [10.1, 11.7, 12.9], "optB88-vdW": [10.1, 11.7, 12.8], "range": [0.7, 0.6, 0.5]}, "unbound_at_this_structure_or_too_weakly_bound_for_a_rate_in": ["RPBE"]}, "in_rev-vdW-DF2": {"bonded": "Al to 2 Al and 1 Ti; C to 1 Al", "bonds_to_the_slab_Å": {"Al1–Al(s)": [2.69, 2.73], "Al1–Ti(s)": [3.19], "C15–Al(s)": [2.51]}, "own_bonds_Å": {"Al1–C2": 2.08, "C2–C5": 1.55, "C5–C7": 1.53, "C5–C11": 1.53, "Al1–C15": 2.11, "C15–C18": 1.55, "C18–C20": 1.53, "C18–C24": 1.53, "Al1–C30": 2.12, "C28–C30": 1.45, "C30–C32": 1.46, "C32–C34": 1.38, "C28–C36": 1.39, "C34–C36": 1.44}, "bader_charge_e": -0.69, "bader_charges_e": {"Al1": 1.67, "C2": -0.66, "C5": 0.09, "C7": 0.02, "C11": 0.02, "C15": -0.75, "C18": 0.09, "C20": 0.01, "C24": 0.02, "C28": -0.11, "C30": -0.48, "C32": -0.1, "C34": -0.12, "C36": -0.18}, "work_function_eV": {"clean": 4.27, "with_it": 3.9}, "d_band_centre_of_the_bonded_atoms_when_clean_eV": 1.13, "largest_move_of_a_slab_atom_Å": 0.17, "wavenumbers_cm-1": "39 42 47 54 65 81 88 98 111 118 125 131 147 164 174 182 201 225 228 253 283 291 309 326 348 360 370 405 440 512 528 565 578 593 610 731 733 770 777 803 818 826 864 877 895 899 922 932 941 942 974 988 997 1012 1040 1045 1057 1065 1109 1148 1152 1166 1173 1211 1211 1226 1296 1296 1302 1308 1327 1340 1342 1347 1361 1368 1372 1373 1412 1430 1433 1435 1440 1447 1452 1454 1456 1469 2792 2798 2864 2889 2908 2908 2925 2928 2935 2953 2964 2987 2989 2991 2995 2998 3000 3005 3021 3115 3120 3133 3139", "poses_and_their_eV_above_it_on_the_structures_mesh": [["Al to 2 Al and 1 Ti; C to 1 Al", 0.0], ["no bond to the slab", 0.07]], "structure_Å": "Al1 0.00 0.00 1.95; C2 1.88 -0.47 2.68; H3 2.72 -0.39 1.96; H4 1.77 -1.57 2.76; C5 2.49 0.09 4.00; H6 3.29 -0.62 4.28; C7 3.17 1.45 3.79; H8 3.67 1.78 4.71; H9 3.92 1.39 2.99; H10 2.45 2.23 3.50; C11 1.51 0.12 5.18; H12 1.08 -0.88 5.36; H13 0.68 0.83 5.01; H14 2.02 0.43 6.10; C15 -0.41 1.96 2.62; H16 0.59 2.07 3.08; H17 -0.46 2.90 2.02; C18 -1.48 2.14 3.72; H19 -1.55 1.21 4.32; C20 -2.87 2.42 3.14; H21 -3.64 2.41 3.93; H22 -2.90 3.42 2.68; H23 -3.17 1.69 2.37; C24 -1.08 3.27 4.67; H25 -1.00 4.22 4.11; H26 -0.11 3.08 5.15; H27 -1.83 3.41 5.47; C28 -2.59 -1.23 2.90; H29 -3.23 -0.36 3.03; C30 -1.17 -1.26 3.19; H31 -0.79 -0.71 4.06; C32 -0.77 -2.65 3.01; H33 0.22 -3.06 3.23; C34 -1.86 -3.38 2.56; H35 -1.88 -4.45 2.35; C36 -2.99 -2.49 2.49; H37 -4.01 -2.79 2.24; Ti(s) -0.49 -0.59 -1.15; Al(s) -0.47 1.91 0.11; Al(s) 1.90 0.24 -0.01"}, "doubts": ["Some of these results are doubtful; see the notes after them."], "notes_on_the_results": {"doubts": ["In DFT 1 of its 4 starts didn't stay whole, and the lowest of those became Al(CH3CH(CH2)CH3)2* + (Cp)*, so this minimum may be a high and short-lived one, whose energy is no guide to how strongly the face binds it."]}, "run_times": ["a search for a fragment's poses with the learned potential PET-MAD (149 atoms): 2,893 s on 16 vCPUs (Intel Xeon).", "relaxations with a learned potential, and not DFT (149 atoms): 46 s on one shared H100.", "rev-vdW-DF2 relaxation of a slab, 5 runs (112 to 149 atoms): 58 to 899 s each on 16 vCPUs (AMD EPYC).", "rev-vdW-DF2 single point on a slab, with a search for lower electronic states, 4 runs (112 to 149 atoms): 33 to 709 s each on 16 vCPUs (AMD EPYC).", "r²SCAN+rVV10 single point on a slab, with a search for lower electronic states, 2 runs (112 to 149 atoms): 129 to 172 s each on 16 vCPUs (AMD EPYC).", "optB88-vdW single point on a slab, with a search for lower electronic states, 2 runs (112 to 149 atoms): 51 to 230 s each on 16 vCPUs (AMD EPYC, Intel Xeon).", "RPBE single point on a slab, with a search for lower electronic states, 2 runs (112 to 149 atoms): 54 to 94 s each on 16 vCPUs (AMD EPYC, Intel Xeon).", "rev-vdW-DF2 force constants of an adsorbate by finite differences in the DFT code, 7 runs (149 atoms): 796 to 3,591 s each on 16 vCPUs (AMD EPYC, Intel Xeon)."]}